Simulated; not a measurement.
{"film": "amorphous Ga₂O₃", "defect": "one added H", "series": "Added H atoms in amorphous Ga₂O₃, from site to site", "method": "Plane-wave PAW DFT in our DFT code, at the one k-point (¼, ¼, ¼) and at the film's own fixed lattice. r²SCAN found the structures, with the middle of a smooth cutoff at 330 eV in the searches and then at 540 eV. HSE06, DD-PBE0 and HISS are single points at those structures, at 510 eV. DD-PBE0 has 1/ε∞ = 0.307 of exact exchange, by the film's calculated ε∞, and HISS is a double range-separated hybrid. An even number of electrons was relaxed without spin, and then tested for a lower magnetic state in r²SCAN, but in the hybrids only at saddles with a narrow gap. \"HSE06, relaxed\" is no single point, but has each structure converged again in HSE06. At each charge DFT relaxed starting structures about the site, and for a full shell that stayed there a learned potential proposed more. The lowest form at the site was taken, which needn't be the lowest in the cell. Where hops were searched, it then settled, step by step, into any lower minimum that it reaches with its electrons kept, either over less than 0.2 eV or, if that minimum is no hop away, by a way no higher than its lowest hop. Values are for the settled form unless they say otherwise. H was searched throughout one sphere, of radius 3.5 Å about an O, so its forms lie at different places. At +1 it's a hydroxyl. At −1 it was searched as H⁻ on metal, and separately as a hydroxyl beside two electrons that metals trap within 4.2 Å of the H, and a level takes the lower of those in each method unless it says otherwise. That second search mostly began by drawing two metals together as the O between them made way. It had no learned potential, hops or settling, so how fast its form arises is unknown, and charge 0 wasn't started from it. A formation energy has the Fermi level at the conduction edge, counts O from ½O₂ and H from ½H₂ at rest, and has Kumagai and Oba's correction for a charge's images. A level (q/q′) is the Fermi level at which those charges tie. Levels are counted from the same method's conduction edge in the perfect cell, with its atoms at rest, so a negative one is in the gap and a positive one in the band. That edge is at Γ, from a 2×2×2 mesh. Electrons that spread over more than a quarter of the atoms are the band's, and give no value. Atoms' shares and charges, lengths and harmonic wavenumbers are r²SCAN's. A free energy adds the ideal gas and three modes for each atom that comes or goes, and no other change in the film's vibrations or edges. To see whether the glass itself had relaxed, each full shell's form was undone, with any missing O put back in the best of up to 25 holes. A form one hop away wasn't, and may include such a gain. It's the end of one of the lowest few hops, and others may end lower. In, Ga and Zn count as bonded to O within 2.65, 2.35 and 2.5 Å, and to H within 2.45, 2.2 and 2.25. A bond to O is broken or made if it passes that by 0.15 Å on both sides. Coordinates are in Å from the O, the vacant site, the H or the middle of two H.", "film's_making": "The film is modelled by 8 cubic, periodic and stoichiometric cells of 180 atoms, with no surface and no hydrogen of their own. A learned potential cooled each from a melt, at 10 K/ps from 1,900 to 700 K, at no pressure. r²SCAN relaxed the cells to zero pressure, though a cube keeps a shear stress of about 1 GPa, and aged them: it put a vacancy (neutral, and +2) or a proton at each O, or a hydride beside each metal atom, relaxed, undid that and relaxed again, and kept any form that was over 0.04 eV lower with no O–O or metal–metal bond. A wider search can still find lower ones. A sputtered or ALD film isn't made so, and its structure may differ.", "known_errors": "At 34 sites r²SCAN's search was repeated with twice the effort and another seed. Of their 60 forms, 49 kept their energy within 0.05 eV. Seven came out lower, by up to 0.4 eV (about 30% of r²SCAN's gap), and four higher, by up to 0.75. Forms in five compositions were relaxed again in cells eight times as large, in r²SCAN at the lower cutoff and with no new search. Some bare vacancies then gave their electrons to the band, and fell by 0.4 to 1.5 eV (30% of r²SCAN's gap or more), so the small cell can hold forms that a film wouldn't. They were all three neutral ones whose filled level lay within 0.3 eV of the conduction edge, three of 13 from there to 0.7, and seven of nine at +1 within 0.6, but none of 13 deeper forms. With electrons kept at the defect, 39 levels moved by 0.05 eV (root mean square; 4% of that gap), and 81 formation energies by 0.06, but 20 others, in which more than five atoms move over 0.5 Å, by 0.18 (15%). At the same structures, 16 r²SCAN levels differed in VASP by 0.04 eV, and 40 formation energies by 0.07 (root mean squares; 3 and 5% of the gap). From each method's conduction edge, 29 levels lay on average 0.57 eV higher in r²SCAN than in the RPA with G₀W₀'s edge, and 0.40 higher in HSE06 (19 and 14% of G₀W₀'s gap). DD-PBE0's and HISS's differed from the RPA's by 2 and 5% of it (root mean squares), though their gaps are 17% wider. Those tests were made before the hydroxyl was searched at −1. With about twice the starts its energy stayed within 0.05 eV at 17 of 24 sites, fell at six, by up to 0.3 eV (about 25% of r²SCAN's gap), and rose at one, by 0.4. A site then also starts from the whole cell's other minima, which lowered about one in eight, by a median of 0.3 eV and up to 1.2. Others may be missed by as much. In cells eight times as large, 20 forms with two electrons trapped beside one H were relaxed again too. Five of the nine whose filled level lay over r²SCAN's conduction edge or within 0.3 eV of it gave them to the band, but none of 11 deeper ones. With their electrons kept, their levels moved by 0.05 eV (root mean square; 3% of r²SCAN's gap). With the hydroxyl, 13 r²SCAN levels differed in VASP by 0.02 eV (2% of the gap), and 11 lay on average 0.57 eV over the RPA's, HSE06's 0.36 over, DD-PBE0's 0.04 under and HISS's 0.06 over (19, 12, 1 and 2% of G₀W₀'s gap). The correction for images puts its whole charge at the H, which by a model of two point charges lowers its level by about 0.02 eV.", "lab_check": "We found no measured thermodynamic level or formation energy of this defect in an amorphous film, so those and their trends with composition are unchecked. r²SCAN and HSE06 make H a shallow donor in crystalline ZnO, In₂O₃ and β-Ga₂O₃, as H or muonium is observed to be, while DD-PBE0 and HISS put its (+1/−1) level 0.3 eV under β-Ga₂O₃'s conduction edge. In dense amorphous InGaZnO₄ each method makes the lowest H⁺ stabler than the lowest H⁻ up to the conduction edge, in all eight cells, and in HSE06 no neutral atom was stable at any of 58 sites, as measured carriers and muons imply. A hydroxyl beside two trapped electrons, which was searched after that check, is stabler than the cell's lowest H⁺ at the edge in one of them in DD-PBE0 and HISS, and in none in r²SCAN or HSE06. With no bar set, H⁻'s filled level there (at the 50 or so sites where it stood out from the valence band) was on average 27% shallower in HSE06 than a measured state that grows with H but may be OH's, and 3 to 6% deeper in HISS and DD-PBE0. Five of hydrogen's harmonic wavenumbers in crystalline ZnO and In₂O₃ were 5.3% from measured ones in r²SCAN (root mean square, with the stretches' anharmonicity taken out), which just misses our bar of 5%. HSE06's gap of amorphous InGaZnO₄ is 21% under measured ones, and DD-PBE0's and HISS's are 8 to 9% over.", "cell": {"atoms": "Ga72 O108", "side_Å": 12.87, "film's_density_g/cm³": 5.26}, "site": "cell 5, site 112, an O that was chosen at random, apart from its cell's others", "cell's_gap_eV": {"r²SCAN": 2.28, "HSE06": 3.43, "DD-PBE0": 4.73, "HISS": 4.48, "HSE06, relaxed": 3.5}, "calculated_static_permittivity_in_the_correction": 11.1, "charges": [{"charge": "+1", "starting_structures": "64, of which 8 went to another place or bonding", "hydrogen_is": "a hydroxyl", "hydrogen": [{"nearest_O_Å": 0.976, "next_O_Å": 1.94, "between_those_O_Å": 2.79, "nearest_O's_metals": "Ga at 1.88 Å (4 O), Ga at 1.94 Å (5 O)", "Bader_charge_e": 0.62}], "from_the_chosen_site_Å": 3.27, "film's_change": {"furthest_move": "Ga by 1.22 Å", "move_over_0.5_Å": "1 Ga", "bonds_broken": "2 Ga–O", "bonds_made": "1 Ga–O"}, "atoms_within_3.5_Å_xyz": "H 0.00 0.00 0.00; O 0.16 0.93 0.25; O -0.42 -1.18 -1.48; Ga 1.65 1.71 -0.69; Ga 0.71 1.33 2.01; O 0.84 -0.35 2.64; Ga -0.82 0.28 -2.65; O 0.58 1.48 -2.30; O -2.79 -0.58 0.21; O -1.02 -2.45 1.07; Ga -1.92 -2.06 -0.62; O -1.98 1.45 -1.77; Ga -2.97 1.16 -0.23; Ga -0.51 -1.71 2.72; O 2.31 1.88 1.34; O 3.08 0.60 -1.20; Ga 0.79 -2.40 -2.27; O -1.89 -0.31 2.90", "H's_wavenumbers_cm⁻¹": [3538, 958, 731], "formation_energy_eV": {"r²SCAN": 0.17, "HSE06": 0.37, "DD-PBE0": 0.88, "HISS": 0.71, "HSE06, relaxed": 0.41}, "of_which_the_images'_correction_in_r²SCAN_eV": 0.12}, {"charge": "0", "searched_without": "any start from the hydroxyl beside trapped electrons, which with one electron may be a form too, and the lowest", "starting_structures": "2, of which 1 trapped their charge elsewhere in the film and 1 gave electrons to the conduction band", "no_form": "r²SCAN found none here, and the hybrids weren't tried."}, {"charge": "−1", "searched_as": "H⁻ on metal", "starting_structures": "45, of which 16 went to another place or bonding", "hydrogen_is": "H on metal", "hydrogen": [{"nearest_O_Å": 2.479, "its_metals": "Ga at 1.54 Å (3 O)", "Bader_charge_e": -0.41}], "from_the_chosen_site_Å": 1.32, "film's_change": {"furthest_move": "O by 1.86 Å", "move_over_0.5_Å": "2 O", "bonds_broken": "2 Ga–O", "bonds_made": "2 Ga–O"}, "atoms_within_3.5_Å_xyz": "H 0.00 0.00 0.00; Ga -1.20 -0.92 -0.32; Ga 1.66 1.26 -1.30; O 2.20 1.03 0.49; O 0.31 0.77 -2.47; O -2.54 -0.06 0.69; O 0.46 -2.17 -1.67; Ga -1.70 0.73 2.15; O -0.61 2.15 1.79; O -1.23 -2.56 0.44; O -1.93 -1.15 -2.03; Ga 1.28 2.21 1.66; O 0.80 2.87 -0.95; O -0.88 -0.67 3.01; Ga -0.32 -0.98 -3.07; Ga -0.76 2.42 -2.03; O -1.93 2.79 -0.58; Ga 0.41 -3.41 -0.22", "H's_wavenumbers_cm⁻¹": [1999, 758, 604], "formation_energy_eV": {"r²SCAN": 0.7, "HSE06": 0.56, "DD-PBE0": 0.04, "HISS": 0.27, "HSE06, relaxed": 0.54}, "of_which_the_images'_correction_in_r²SCAN_eV": 0.12, "a_lower_form_one_hop_away": {"hop": "H moves among the metals", "barrier_in_r²SCAN_eV": 0.44, "formation_energy_eV": {"r²SCAN": 0.49, "HSE06": 0.31, "DD-PBE0": -0.23, "HISS": -0.06, "HSE06, relaxed": 0.28}}, "to_add_for_a_free_energy_eV": {"for its H, against 0.05 bar of H₂": {"100 °C": 0.32}}}, {"charge": "−1", "searched_as": "a hydroxyl beside two trapped electrons", "starting_structures": "87, of which 12 went to another place or bonding and 4 trapped their charge elsewhere in the film", "hydrogen_is": "a hydroxyl", "hydrogen": [{"nearest_O_Å": 0.97, "next_O_Å": 2.1, "between_those_O_Å": 3.04, "nearest_O's_metals": "Ga at 1.98 Å (5 O), Ga at 2.01 Å (5 O)", "Bader_charge_e": 0.58}], "trapped_electrons": {"in_a_bond_whose_level_is_mixed_with_r²SCAN's_highest_valence_state,_or_lies_under_it": "Ga with 3 O (and gains 0.65 e), Ga with 3 O (and gains 0.59 e)", "closest_of_those_metals": "Ga–Ga at 2.42 Å, against 3.20 in the perfect film"}, "from_the_chosen_site_Å": 3.4, "film's_change": {"furthest_move": "O by 3.48 Å", "move_over_0.5_Å": "1 O and 1 Ga", "bonds_broken": "3 Ga–O", "bonds_made": "2 Ga–O"}, "atoms_within_3.5_Å_xyz": "H 0.00 0.00 0.00; O 0.63 -0.67 -0.31; O -0.93 1.80 0.55; O -1.72 -0.23 -1.49; Ga -0.24 -1.38 -1.94; Ga 2.54 -0.04 -0.21; O 1.99 1.62 -0.97; Ga 0.51 2.68 -0.46; O -2.21 -1.56 1.12; Ga -0.07 1.89 2.27; Ga 1.28 -0.07 2.68; O 2.56 -0.76 1.55; O -0.38 2.38 -2.20; O 1.25 -0.81 -2.97; Ga -3.14 -1.09 -0.57; O -0.01 -1.48 3.05; Ga -1.83 1.29 -2.57; Ga -2.77 1.98 0.26; Ga -1.80 -0.96 2.78", "H's_wavenumbers_cm⁻¹": [3645, 1040, 647], "trapped_electrons'_Kohn–Sham_level_eV": {"HSE06": -2.99, "DD-PBE0": -4.19, "HISS": -3.78, "HSE06, relaxed": -3.0}, "formation_energy_eV": {"r²SCAN": 0.32, "HSE06": 0.15, "DD-PBE0": -0.33, "HISS": -0.08, "HSE06, relaxed": 0.12}, "of_which_the_images'_correction_in_r²SCAN_eV": 0.12, "to_add_for_a_free_energy_eV": {"for its H, against 0.05 bar of H₂": {"100 °C": 0.45}}, "relaxed_at_+1,_in_r²SCAN_at_the_lower_cutoff": {"over_the_form_given_at_+1_eV": 2.81, "film's_furthest_atom_from_its_first_place_Å": 3.45}}], "level_(+1/−1)_from_the_conduction_edge_eV": {"r²SCAN": 0.08, "HSE06": -0.11, "DD-PBE0": -0.6, "HISS": -0.4, "HSE06, relaxed": -0.15}, "that_level_with_each_form_at_−1_eV": {"searched as H⁻ on metal": {"r²SCAN": 0.27, "HSE06": 0.09, "DD-PBE0": -0.42, "HISS": -0.22, "HSE06, relaxed": 0.06}, "searched as a hydroxyl beside two trapped electrons": {"r²SCAN": 0.08, "HSE06": -0.11, "DD-PBE0": -0.6, "HISS": -0.4, "HSE06, relaxed": -0.15}}, "that_level_with_the_lower_forms_one_hop_away_eV": {"r²SCAN": 0.08, "HSE06": -0.11, "DD-PBE0": -0.6, "HISS": -0.4, "HSE06, relaxed": -0.15}, "stable_charge_at_the_conduction_edge,_before_any_hop": {"r²SCAN": "+1", "HSE06": "−1", "DD-PBE0": "−1", "HISS": "−1", "HSE06, relaxed": "−1"}, "those_methods_agree_on_it": false, "notes": ["At charge +1, the film doesn't go back once the defect is undone, but in r²SCAN stays 0.43 eV over where it began.", "In the first form at −1, the film doesn't go back once the defect is undone, but in r²SCAN stays 0.83 eV over where it began.", "In the second form at −1, the film doesn't go back once the defect is undone, but in r²SCAN stays 3.85 eV over where it began."], "note_on_the_runs": "A run of rough relaxations has up to four, with the time of all and the steps of the longest.", "run_times": ["rough r²SCAN relaxations of a search, in our DFT code, 35 runs (180 to 181 atoms): 51 to 717 s each on 8 vCPUs (AMD EPYC, Intel Xeon).", "relaxations with a learned potential, and not DFT, 2 runs (181 atoms): 6 to 11 s each on one shared H100.", "r²SCAN relaxation and single point, in our DFT code, 6 runs (180 to 181 atoms): 232 to 270 s each on 8 vCPUs (AMD EPYC, Intel Xeon).", "single points in HSE06, DD-PBE0, HISS, with the search for lower states, in our DFT code, 3 runs (180 to 181 atoms): 40 to 46 s each on one H200.", "HSE06 relaxation and single point, in our DFT code, 3 runs (180 to 181 atoms): 25 to 26 s each on one H200.", "r²SCAN force constants by finite differences, in our DFT code, 3 runs (181 atoms): 275 to 602 s each on 8 vCPUs (AMD EPYC, Intel Xeon).", "the molecule H₂ in each method, in our DFT code (2 atoms): 47 s on one H200.", "rough r²SCAN relaxations of a search, in our DFT code, 24 runs (180 to 181 atoms): 187 to 2,851 s each on 4 vCPUs (AMD EPYC, Intel Xeon).", "single points in HSE06, DD-PBE0, HISS, with the search for lower states, in our DFT code (181 atoms): 52 s on one H100.", "HSE06 relaxation and single point, in our DFT code (181 atoms): 23 s on one H100.", "r²SCAN relaxation and single point, in our DFT code (180 atoms): 20 s on one H200.", "single points in r²SCAN, HSE06, DD-PBE0, HISS, with the search for lower states, in our DFT code (180 atoms): 137 s on one H200.", "single points in HSE06, with the search for lower states, in our DFT code (180 atoms): 42 s on one H200."]}